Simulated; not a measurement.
{"series": "A molecule breaks one of a surface atom's bonds (the etchant: HF; the proton's relay: H₂O; the surface: amorphous Si₃N₄ with 4.3 F and 4.3 NH per nm²; the site: 2; the atom's end groups: F; the atom's bonds to the solid: 3; the kind of bond: one to the solid)", "what_changes": "the bond", "about": "These values are gathered from the members' own records, and the series may have further members that aren't given here. A pair of members is compared in the methods that have both. The methods disagree on it if two put it in opposite orders, each by more than any stated margin, and it's otherwise too close to tell if one is within that margin. Signs are counted likewise. A percentage is null where the mean size is within the margin. Agreement between methods doesn't show that they're right.", "quantities": [{"quantity": "the adsorption energy, in eV", "methods_and_checks": ["Plane-wave PAW DFT on slabs in VASP 6.6.1, with no zero-point terms. A learned potential proposed the structures, r²SCAN+rVV10 converged them, and any other method is a single point on those. Where 17 saddles from the same search were set against experiments, mostly for small molecules on silicon and metals, r²SCAN+rVV10's energy from the gas was off by 0.38 eV on average (70% of their mean size), and too low in 16. Against seven measured activation energies of eliminations from silanes, halodisilanes and germanes in the gas, r²SCAN+rVV10 with zero-point terms was off by 0.18 eV on average (8%), and missed our mark on the changes between like reactions (0.28 eV off, or about 100% of their mean size). On those molecules ωB97M-V (7%) and CCSD(T) (5%) met our marks. The highest step of one atom's removal didn't predict the measured activation energies of eight whole etches of Si and SiO₂, and missed our mark. Three of those, all by halogens or their atoms, had a stage for which no path to a stable product was found, and the other five were off by 0.8 eV on average (about 80%). These checks, and any counts of repeated searches, are from calculations in our DFT code, another code. The quickest 26 of 28 steps that were searched afresh in both codes had the same sort of outcome, though in one a search found only a part of the path. Their r²SCAN+rVV10 barriers and other energies differed by a mean 0.018 eV (under 2%), and by at most 0.05 eV but for two reaction energies (0.13 and 0.28 eV), whose searches probably found different products. The other 2 weren't compared. RPBE has no dispersion term, so can put a state that dispersion binds, as it does a large adsorbed molecule, far too high. The methods' agreement is therefore also counted without it."], "members": [{"member": "to *N (a back bond)", "note": "Its own record lists a doubt. In its product one of the surface's halogens bridges two atoms.", "r²SCAN+rVV10": -1.34, "HSE06-D3(BJ)": -1.27, "rev-vdW-DF2": -1.26, "RPBE": -0.7}, {"member": "to *NH (a back bond)", "note": "Its own record lists a doubt. The bond may stay as a dative one, so this is an addition across it.", "r²SCAN+rVV10": -1.34, "HSE06-D3(BJ)": -1.27, "rev-vdW-DF2": -1.26, "RPBE": -0.7}], "agreement": {"margin": 0.03, "all methods but RPBE": {"on_each_member's_sign": {"agree": 2, "disagree": 0}, "on_each_pair's_order": {"agree": 0, "disagree": 0, "too_close_to_tell": 1}}, "all methods": {"on_each_member's_sign": {"agree": 2, "disagree": 0}, "on_each_pair's_order": {"agree": 0, "disagree": 0, "too_close_to_tell": 1}}, "HSE06-D3(BJ) against r²SCAN+rVV10": {"on_each_member's_sign": {"agree": 2, "disagree": 0}, "on_each_pair's_order": {"agree": 0, "disagree": 0, "too_close_to_tell": 1}, "mean_difference": 0.07, "mean_absolute_difference_as_percent_of_the_mean_size": 5.2, "mean_absolute_difference_in_changes_between_members_as_percent_of_their_mean_size": null}, "rev-vdW-DF2 against r²SCAN+rVV10": {"on_each_member's_sign": {"agree": 2, "disagree": 0}, "on_each_pair's_order": {"agree": 0, "disagree": 0, "too_close_to_tell": 1}, "mean_difference": 0.08, "mean_absolute_difference_as_percent_of_the_mean_size": 6.0, "mean_absolute_difference_in_changes_between_members_as_percent_of_their_mean_size": null}, "RPBE against r²SCAN+rVV10": {"on_each_member's_sign": {"agree": 2, "disagree": 0}, "on_each_pair's_order": {"agree": 0, "disagree": 0, "too_close_to_tell": 1}, "mean_difference": 0.64, "mean_absolute_difference_as_percent_of_the_mean_size": 47.8, "mean_absolute_difference_in_changes_between_members_as_percent_of_their_mean_size": null}}}]}